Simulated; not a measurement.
{"formula": "Ti8Si2Sb", "space_group": "C2/m", "property": "magnetic ground state among collinear orders", "method": {"name": "r²SCAN", "program": "dft", "known_error": "On metals with no moment on V to Ni or in an f shell in our tests, it told rightly whether a magnet has a net moment or is an antiferromagnet in 4 of 7, gave moments to 7 of 18 that have no magnetic order, and made weak magnets' moments several times too large. Its competing phases and elements may have used any of our builds. Put on one zero, their energies agreed within 0.13 meV per atom in nine of ten, but about one magnetic run in fifty ended in another state."}, "notes": ["The moments are spins alone, and a site's is that within a sphere whose radius is about 0.4 of its atom's shortest bond.", "A label such as Ti1 counts that element's sites, in the structure's order.", "The values with spin–orbit coupling rest on a further run, with no atom moved and the spins started along c. All the others leave it out.", "r²SCAN can give a metal moments that are too large, or that the real one lacks, and can choose the wrong order."], "caution": "Some of these results are doubtful; see the notes after them.", "values": {"magnetic_order": "antiferromagnetic", "kind_of_order_is_decided_in_this_method": false, "net_moment_μB_per_formula_unit": 0.0, "site_moments_μB": {"Ti1": [0.22, -0.22], "Ti2": [0.47, -0.47], "Ti3": [0.04, -0.04], "Ti4": [0.86, -0.86]}, "with_spin_orbit": {"sizes_of_spin_moments_μB": {"Ti": {"from": 0.04, "to": 0.86}}}, "without_it_on_the_same_k_points": {"sizes_of_spin_moments_μB": {"Ti": {"from": 0.04, "to": 0.86}}}, "list_of_orders": [{"order": "spins opposed in all of the Ti1–Ti2 pairs at 2.77 Å, none of the Ti2–Ti2 pairs at 2.77 Å and none of the Ti4–Ti4 pairs at 4.15 Å (0.3 to 0.8 μB on Ti)", "energy_meV_per_magnetic_atom": 0.0}, {"order": "parallel spins", "energy_meV_per_magnetic_atom": 0}, {"order": "the ground state's order (spins opposed in none of the Ti1–Ti2 pairs at 2.77 Å, all of the Ti2–Ti2 pairs at 2.77 Å and all of the Ti4–Ti4 pairs at 4.15 Å)", "energy_meV_per_magnetic_atom": 1.3}]}, "structure": {"cell": {"a": 14.717, "b": 4.039, "c": 6.981, "beta": 117.69}, "sites": [["Ti", "4i", 0.0895, 0, 0.4611], ["Ti", "4i", 0.1779, 0, 0.9097], ["Ti", "4i", 0.321, 0, 0.722], ["Ti", "4i", 0.4604, 0, 0.2487], ["Si", "4i", 0.3019, 0, 0.3286], ["Sb", "2a", 0, 0, 0]], "relaxed_in": "r²SCAN", "starting_structure": "a calculated one from the Alexandria database"}, "ground_state": {"method": "r²SCAN", "program": "dft", "energy_above_hull_meV_per_atom": 81}, "notes_on_the_results": {"notes": ["By their coarse meshes of k-points, the list's energies can be several meV off.", "The magnetic order is undecided, since the lowest states are too close to rank with confidence. One of them has a net moment of 4.7 μB per formula unit, and the values are for another. Spins are parallel out to 2.71 Å, and opposed in all of the Ti2–Ti2 pairs at 2.77 Å and in none of the Ti4–Ti4 pairs at 3.14 Å. That leaves out the Ti atoms with smaller moments.", "This is the lowest state found from 42 collinear starts. The list's distances and energies, per magnetic atom, are from rougher runs with fewer k-points, on the structure relaxed from parallel spins. With the two compared states relaxed and with the full k-points, this state lies 1.3 meV per magnetic atom below parallel spins. The order that is lowest in the list ends 0.2 meV per magnetic atom above this one. The list leaves out further states, from +2.6 up. The atoms that count as magnetic here are half of the Ti."]}}